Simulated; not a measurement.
{"step": "MoO(CH3)Cl3* → MoOCl3* + CH3*", "face": "Mo(110)", "about": "Part of a network of reactions for the thermal atomic layer deposition of Mo on itself. The slab was cut from the crystal at rev-vdW-DF2's lattice (a = 3.149 Å), and is 6.7 Å thick, with its lowest 50% of atoms held. In rev-vdW-DF2's tests of this slab with Cl, CO and an adatom, a finer k-mesh than the energies' moved an energy of adsorption by up to 0.03 eV (1.5%), a wider cell (where the site was the same) by 0.02 eV (0.8%), and more held layers by 0.02 eV (0.9%), where the percentages are of those energies' mean size. ", "method": "Plane-wave PAW DFT in our DFT code. rev-vdW-DF2 made the structures and vibrations, from starts that learned potentials proposed, and r²SCAN+rVV10, optB88-vdW and RPBE are single points on those structures. optB88-vdW is close kin to rev-vdW-DF2, so their agreement shows little, and RPBE has no dispersion, so it binds large fragments too weakly. A star marks what is adsorbed. Each fragment is alone in its cell on a clean face, where a film that grows is crowded and rough. Energies are electronic, with no zero-point energy unless they say so. The slab is Mo64, with its lowest 32 atoms held, in a cell of 1.12 nm² by 25 Å, with a dipole correction. Its k-mesh is 2×2 shifted for structures and 3×3 for energies, which are extrapolated from a Gaussian smearing of 0.2 eV. Each energy had a search for lower electronic states. rev-vdW-DF2's also tested for a magnet, and the other methods have spin only where it found one. Wavenumbers are with the slab held still, so by the reduced mass the stretch of a bond to one of its atoms is too low, by up to about half where that atom is much the lighter. Reactants and products are each at their lowest found, and apart, from runs that aren't among those timed here. For a metal complex that any cycle doses, a whole silane, H2, O2, O3 and N2O, that is only among the forms in which it lands from the gas. Atoms count as bonded within 1.22 times the sum of their covalent radii plus 0.1 Å, and hollows of different stacking aren't told apart.", "search": "The learned potential PET-MAD began 36 scans and 80 guesses with the bonds half made, and refined the lowest, which it also tried at 24 other places. Another learned potential climbed from 32 copies of the lowest tops. DFT tried 3 of the lowest paths, and a lower one may exist. Moves between sites and conformers are taken to be faster than the step. One calculator jumped between all these structures, which is the likely cause of any warning on its trajectory's energy.", "known_errors": ["Against 15 barriers of small molecules on Ru, Rh, Ir and NiAl, derived from measurements (three are those of functionals that match molecular beams, one of them RPBE), the mean absolute error was 0.41 eV (46% of the mean size) in rev-vdW-DF2, 0.50 (55%) in r²SCAN+rVV10, 0.35 (39%) in optB88-vdW and 0.16 (18%) in RPBE. On average rev-vdW-DF2 put the 7 from the gas 0.56 eV (77%) too low, the 5 splittings on the surface 0.29 eV (31%) too low and the 3 recombinations 0.28 eV (22%) too high. In rev-vdW-DF2, 29 differences between them of over 0.2 eV (0.87 on average) were 58% off, and 86% had the right sign. So rev-vdW-DF2 missed our pass mark (0.2 eV and 25%, with differences under 50% off and 85% right in sign). RPBE met it. Trends between faces are barely tested. No measured case had a halogen, a precursor or a large ligand, or was on Mo or a silicide.", "In all 26 whole reactions that were checked against tabulated enthalpies (of metal halides, carbonyls and RuO₄), all four methods put the way from the gaseous precursor to the film too far uphill, by a mean 1.6 to 1.9 eV a molecule (47% to 57% of the mean size). Their spread doesn't show this error, and how it's shared among the steps is unknown.", "A random 162 steps were searched again on PET-MAD alone, about three times as hard and from another seed. In rev-vdW-DF2 its top was over 0.1 eV lower (about 14% of a typical barrier) in 24, and that much higher in 11. Only 10 of the lower ones were converged saddles that lead to the products, and those were at most 0.5 eV lower.", "As a test of the program alone, VASP made r²SCAN+rVV10 single points on the same structures for 1099 steps of smaller fragments without spin. Its barriers differed from our DFT code's by a mean 0.004 eV (0.6% of their mean size), and by at most 0.03."], "outcome": "The top is a saddle that was converged on DFT's forces, with a negative curvature along its mode. DFT relaxations from its two sides gave the structures before and after it. Those could stop at 0.05 eV/Å, so either may be a shelf and no true minimum.", "rates": {"about": "By transition-state theory, at kT/h over the highest in free energy of the top and the two sides, with no tunnelling, diffusion or count of equivalent paths. Where two fragments meet, a constant is per site, and is to be multiplied by both coverages. The adsorbate's atoms vibrate harmonically on a rigid slab, with imaginary modes and those under 50 cm⁻¹ raised to that, which understates the entropy of what is loosely bound.", "°C": [200, 300, 400], "backward": {"rev-vdW-DF2_zero_point_change_to_the_top_eV": 0.01, "rev-vdW-DF2_prefactor_over_the_top_at_300_°C_per_s": "3.2e+13", "log10_rate_constant_per_s": {"rev-vdW-DF2": [-6.5, -3.0, -0.5], "r²SCAN+rVV10": [-8.6, -4.7, -2.0], "optB88-vdW": [-5.1, -1.8, 0.5], "RPBE": [-1.6, 1.1, 3.0], "range": [7.0, 5.8, 5.0], "range_without_RPBE": [3.5, 2.9, 2.5]}}}, "in_rev-vdW-DF2": {"apart": {"MoOCl3*": "Mo to 4 Mo; Cl to 3 Mo; Cl to 2 Mo (×2); O to 3 Mo", "CH3*": "C to 3 Mo"}, "along_the_path": {"before": {"eV_against_the_top_on_the_structures_mesh": -0.01, "parting_Mo1–C2_Å": 2.53, "bonded": "Mo to 4 Mo; C to 1 Mo; Cl to 3 Mo (×2); O to 1 Mo"}, "top": {"eV_against_the_top_on_the_structures_mesh": 0.0, "parting_Mo1–C2_Å": 2.58, "bonded": "Mo to 4 Mo; C to 1 Mo; Cl to 3 Mo (×2); O to 1 Mo"}, "after": {"eV_against_the_top_on_the_structures_mesh": -1.67, "parting_Mo1–C2_Å": 4.21, "bonded": "Mo to 3 Mo; C to 3 Mo; Cl to 3 Mo (×2); O to 1 Mo"}}, "at_the_top": {"bonds_to_the_slab_Å": {"Mo1–Mo(s)": [2.55, 2.57, 3.08, 3.22], "C2–Mo(s)": [2.2], "Cl6–Mo(s)": [2.52, 2.73, 2.95], "Cl7–Mo(s)": [2.49, 2.7, 2.77], "O9–Mo(s)": [1.84]}, "own_bonds_Å": {"Mo1–C2": 2.58, "C2–H3": 1.1, "Mo1–H4": 2.07, "C2–H4": 1.13, "C2–H5": 1.1, "Mo1–Cl6": 2.56, "Mo1–Cl7": 2.61, "Mo1–Cl8": 2.41, "Mo1–O9": 2.0}, "bader_charge_e": -1.85, "bader_charges_e": {"Mo1": 1.21, "C2": -0.48, "H3": 0.02, "H4": 0.0, "H5": 0.03, "Cl6": -0.57, "Cl7": -0.57, "Cl8": -0.55, "O9": -0.94}, "work_function_eV": {"clean": 4.84, "with_it": 5.56}, "d_band_centre_of_the_bonded_atoms_when_clean_eV": -0.21, "largest_move_of_a_slab_atom_Å": 0.35, "wavenumbers_cm-1": "25i 52 58 81 91 108 126 136 158 177 187 216 235 243 254 323 415 430 489 585 612 1246 1264 1399 2634 2907 2965", "structure_Å": "Mo1 0.00 0.00 2.12; C2 -2.26 -1.21 2.44; H3 -3.18 -0.67 2.73; H4 -1.53 -0.86 3.22; H5 -2.38 -2.27 2.73; Cl6 -1.44 2.11 2.15; Cl7 1.57 -2.08 2.07; Cl8 0.18 0.05 4.53; O9 1.72 1.03 2.11; Mo(s) -2.25 -1.32 0.24; Mo(s) 0.37 -1.38 0.01; Mo(s) -0.52 1.27 -0.05; Mo(s) 2.19 1.24 0.35; Mo(s) -3.27 1.29 -0.01; Mo(s) -1.47 3.87 0.05; Mo(s) 1.38 -3.97 0.04; Mo(s) 3.18 -1.39 0.01"}}, "notes": ["MoO(CH3)Cl3* has no energy, as it relaxed to MoOCl3* + CH3*."], "run_times": ["a search for a fragment's poses with the learned potential PET-MAD (73 atoms): 565 s on 16 vCPUs (Intel Xeon).", "a search for a step's saddles with the learned potential PET-MAD (73 atoms): 3,723 s on 16 vCPUs (Intel Xeon).", "rev-vdW-DF2 search for a saddle and its ends in our DFT code, with the learned potential PET-MAD choosing the steps (73 atoms): 1,976 s on 16 vCPUs (Intel Xeon).", "rev-vdW-DF2 relaxation of a slab in our DFT code (64 atoms): 29 s on 16 vCPUs (AMD EPYC).", "rev-vdW-DF2 single point on a slab in our DFT code, with a search for lower electronic states, 3 runs (64 to 73 atoms): 20 to 500 s each on 16 vCPUs (AMD EPYC, Intel Xeon).", "r²SCAN+rVV10 single point on a slab in our DFT code, with a search for lower electronic states, 2 runs (64 to 73 atoms): 147 to 166 s each on 16 vCPUs (AMD EPYC).", "optB88-vdW single point on a slab in our DFT code, with a search for lower electronic states, 2 runs (64 to 73 atoms): 41 to 66 s each on 16 vCPUs (AMD EPYC).", "RPBE single point on a slab in our DFT code, with a search for lower electronic states, 2 runs (64 to 73 atoms): 45 to 46 s each on 16 vCPUs (AMD EPYC).", "searches for saddles and their ends with a learned potential, and not DFT (73 atoms): 23 s on one shared H100.", "rev-vdW-DF2 force constants of an adsorbate by finite differences in our DFT code, 2 runs (73 atoms): 672 to 1,634 s each on 16 vCPUs (Intel Xeon)."]}